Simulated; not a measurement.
{"formula": "SiP2Se6", "space_group": "R3", "property": "Seebeck coefficient against doping and temperature", "of": {"carriers": "holes"}, "method": {"name": "Boltzmann equation at a constant relaxation time, on r²SCAN's bands with spin–orbit coupling and without rVV10", "program": "The DFT code and BoltzTraP2 26.3.1", "known_error": "In our only tests with gaps over 1 eV in r²SCAN, on three oxides and TiCoSb, whose gaps reach 2.2 eV, it fell short of all 14 measured coefficients, typically by a third."}, "notes": ["BoltzTraP2 interpolated the bands from 321 k-points that symmetry leaves distinct, and misses further points near the edges by about 1 meV.", "Each mass is that of one parabolic band with as many holes and the same conductivity or Seebeck coefficient.", "The values without an axis are for grains of all orientations side by side.", "While one sign of carrier conducts, the coefficient depends on how the relaxation time changes with energy, and not on its length. The second set of values has scattering in proportion to the density of states, which in doped crystals missed measurements by more, nearly always falling short, and sometimes had the wrong sign.", "Doping only moves the Fermi level in the static crystal's bands, which is crude at 10²¹ per cm³. Phonon drag and polarons are left out, and whether the crystal can be so doped or so heated isn't calculated.", "The remaining notes are on the crystal's structure and ground state.", "The gap in r²SCAN+rVV10 is typically 20 to 30% too narrow, by our tests."], "caution": "Some of these results are doubtful; see the notes after them.", "structure": {"cell": {"a": 6.192, "c": 19.781}, "sites": [["Si", "3a", 0, 0, 0], ["P", "3a", 0, 0, 0.2768], ["P", "3a", 0, 0, 0.3874], ["Se", "9b", 0.0062, 0.3055, 0.0821], ["Se", "9b", 0.0055, 0.703, 0.9169]], "relaxed_in": "r²SCAN+rVV10", "starting_structure": "a calculated one from the Alexandria database"}, "values": {"net_doping_per_cm3": [1e+18, 1e+19, 1e+20, 1e+21], "seebeck_coefficient_microvolt_per_K": {"300 K": [714, 516, 321, 138], "600 K": [788, 589, 391, 196], "900 K": [779, 631, 433, 237]}, "seebeck_coefficient_with_scattering_by_density_of_states_microvolt_per_K": {"300 K": [637, 439, 245, 82], "600 K": [744, 546, 349, 166], "900 K": [-336, 584, 421, 235]}, "seebeck_coefficient_by_axis_microvolt_per_K": {"a": {"300 K": [711, 513, 317, 135], "600 K": [786, 588, 390, 196], "900 K": [789, 632, 435, 240]}, "c": {"300 K": [754, 555, 358, 165], "600 K": [798, 600, 401, 200], "900 K": [698, 617, 420, 218]}}, "conductivity_over_relaxation_time_1e18_per_ohm_m_s": {"300 K": [0.014, 0.14, 1.4, 13], "600 K": [0.01, 0.1, 1.0, 9.1], "900 K": [0.0083, 0.08, 0.8, 7.5]}, "conductivity_over_relaxation_time_by_axis_1e18_per_ohm_m_s": {"a": {"300 K": [0.02, 0.19, 1.9, 17], "600 K": [0.014, 0.14, 1.3, 12], "900 K": [0.011, 0.11, 1.1, 10]}, "c": {"300 K": [0.0035, 0.035, 0.36, 3.8], "600 K": [0.0031, 0.031, 0.31, 3.0], "900 K": [0.0026, 0.025, 0.24, 2.3]}}, "undoped_seebeck_coefficient_microvolt_per_K": {"900 K": -528}, "undoped_seebeck_coefficient_with_scattering_by_density_of_states_microvolt_per_K": {"900 K": -664}, "undoped_seebeck_coefficient_by_axis_microvolt_per_K": {"a": {"900 K": -489}, "c": {"900 K": -654}}, "undoped_conductivity_over_relaxation_time_1e18_per_ohm_m_s": {"900 K": 0.004}, "undoped_conductivity_over_relaxation_time_by_axis_1e18_per_ohm_m_s": {"a": {"900 K": 0.0046}, "c": {"900 K": 0.0028}}, "undoped_carriers_of_each_sign_per_cm3": {"900 K": 6.5e+16}, "fermi_level_below_the_valence_band_top_eV": {"300 K": [-0.15, -0.09, -0.03, 0.05], "600 K": [-0.36, -0.25, -0.13, 0.01], "900 K": [-0.6, -0.42, -0.24, -0.05]}, "conductivity_mass_in_electron_masses": {"300 K": [2.0, 2.0, 2.0, 2.2], "600 K": [2.8, 2.8, 2.8, 3.1], "900 K": [3.5, 3.5, 3.5, 3.8]}, "seebeck_mass_in_electron_masses": {"300 K": [5.5, 5.5, 5.6, 5.4], "600 K": [4.9, 4.9, 4.9, 4.6], "900 K": [4.5, 4.5, 4.5, 4.4]}, "highest_power_factor_over_relaxation_time_1e10_W_per_m_K2_s": {"300 K": 25, "600 K": 35, "900 K": 42}, "doping_at_that_power_factor_per_cm3": {"300 K": 7e+20, "600 K": 1e+21, "900 K": 1e+21}, "seebeck_coefficient_at_that_power_factor_microvolt_per_K": {"300 K": 167, "600 K": 196, "900 K": 237}, "gap_of_these_bands_eV": 1.29}, "ground_state": {"method": "r²SCAN+rVV10", "program": "dft", "energy_above_hull_meV_per_atom": 12, "magnetic_order": "none"}, "notes_on_the_results": {"notes": ["The undoped crystal's own electrons and holes change the coefficient by 10 μV/K or more up to 10¹⁸ per cm³ at 900 K, and the second set's often at heavier doping and lower temperature too. Those values hang on the gap, and on giving electrons and holes the same relaxation time. r²SCAN usually makes a gap too narrow. HSE06 gives these bands a gap of 1.72 eV.", "The bands have a gap of 1.29 eV, against a gap of 1.31 eV without spin–orbit coupling.", "Within 0.3 eV of their top, the valence bands have maxima at a point near k = (0.65, −0.35, 0.46) (2 valleys, in one spin–orbit branch), at a point near k = (0, 0, 0.62) (2 valleys, in one spin–orbit branch, 0.03 eV lower), at a point near k = (0.11, 0.11, 0.29) (6 valleys, in one spin–orbit branch, 0.03 eV lower), at a point near k = (0.68, −0.36, 0.21) (2 valleys, in one spin–orbit branch, 0.04 eV lower) and further off at other points. Here k is in the reciprocal axes of the conventional cell. Valleys with a barrier of under 15 meV between them count as one. Where the coupling parts the spins, a valley that is named for a point may lie beside it.", "The undoped values hang on the gap, and the coefficient above all on the assumption that electrons and holes have the same relaxation time. At 900 K they hold only for a perfect crystal, since a real one's defects can outnumber so few carriers. At 300 and 600 K the gap is too wide for the sums to give them.", "The highest power factor is sought among the dopings of 10¹⁷ to 10²¹ per cm³ that give the coefficient the carriers' own sign, and leave the Fermi level within 0.5 eV of the gap. At 600 and 900 K it is still rising at one of those limits."]}, "run_times": {"this_property": ["r²SCAN single point, 2 runs (9 atoms): 8 s (50 k-points) and 15 s (196 k-points) on 4 vCPUs (AMD EPYC).", "r²SCAN single point with band energies, 3 runs (9 atoms, 50 k-points): from 11 s (bands at 18 k-points) to 19 s (bands at 64 k-points) on 4 vCPUs (AMD EPYC), summing to 41 s.", "r²SCAN+SOC single point with band energies, 3 runs (9 atoms, 50 k-points): from 29 s (bands at 35 k-points) to 92 s (bands at 196 k-points) on 16 vCPUs (Intel Xeon), summing to 2.8 min.", "BoltzTraP2, band interpolation and Boltzmann transport (9 atoms, 16 bands, 321 irreducible k-points): 6 s on 4 vCPUs (AMD EPYC).", "BoltzTraP2, band interpolation and search for valleys (9 atoms, 16 bands, 321 irreducible k-points): 4 s on 4 vCPUs (AMD EPYC).", "Together these used 50 vCPU-minutes."]}}